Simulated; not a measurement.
{"formula": "Rb2GaBS4", "space_group": "Fddd", "property": "orbital make-up of the electronic states", "method": {"name": "r²SCAN+rVV10, with Löwdin's projections of the states", "program": "our DFT code", "known_error": "In our tests on 61 crystals, our DFT code and VASP agreed within 0.05 eV on a centre and 1 point on a share nine times in ten, but another choice of orbitals often changes a share by 10 to 60% of itself, and typically moves a centre by 0.1 eV, or by 0.3 for an early metal's d and 0.7 for a metal's p."}, "notes": ["Our DFT code projects the states on free atoms' orbitals, made orthogonal by Löwdin's method, and our own script averages over energy, so counts and shares are approximate.", "A shell's centre is the mean energy of the middle 80% of its filled states, over all its element's atoms, and its marks are the means around their 10% and 90% points. Its count includes its share of the bonds, so a formally empty shell has one too.", "Energies are from the valence-band top, and states are counted down to −17 eV. A shell may have gaps between its marks, so its centre is a mean and needn't be a level. Weight in a distant band can pull a mark far out, and the centre too.", "The shares of the highest filled and the lowest empty state are means over any states that are degenerate with them. Those within 0.3 eV can differ, since a flatter band nearby can outweigh that state.", "The rest of the states lies in shells that aren't named, such as most elements' outer s, or in no orbital, as between the atoms. Most metals' empty p shells aren't projected on, so their neighbours' counts and shares take in part of that weight.", "These states are calculated without spin–orbit coupling, which would split Rb 4p.", "The remaining notes are on the crystal's structure and ground state.", "The gap in r²SCAN+rVV10 is typically 20 to 30% too narrow, by our tests."], "structure": {"origin_choice": 2, "cell": {"a": 5.617, "b": 12.898, "c": 22.729}, "sites": [["Rb", "16g", 0.125, 0.125, 0.445], ["Ga", "8a", 0.125, 0.125, 0.125], ["B", "8b", 0.125, 0.125, 0.625], ["S", "32h", 0.0856, 0.2898, 0.9243]], "relaxed_in": "r²SCAN+rVV10", "starting_structure": "a calculated one from the Alexandria database"}, "values": {"filled_shells": {"Rb 4p": {"electrons_per_atom": 6.0, "centre_eV": -10.32, "lower_mark_eV": -10.4, "upper_mark_eV": -10.2}, "Ga 4s": {"electrons_per_atom": 0.9, "centre_eV": -7.27, "lower_mark_eV": -13.8, "upper_mark_eV": -4.1}, "Ga 4p": {"electrons_per_atom": 1.7, "centre_eV": null, "lower_mark_eV": null, "upper_mark_eV": -1.5}, "B 2p": {"electrons_per_atom": 2.3, "centre_eV": null, "lower_mark_eV": null, "upper_mark_eV": -2.3}, "S 3p": {"electrons_per_atom": 4.7, "centre_eV": -2.06, "lower_mark_eV": -5.2, "upper_mark_eV": -0.4}}, "shares_within_0.3_eV_of_the_valence_band_top_percent": {"S 3p": 98, "the rest": 2}, "shares_within_0.3_eV_of_the_conduction_band_bottom_percent": {"Ga 4s": 32, "S 3p": 29, "B 2p": 6, "Ga 4p": 2, "the rest": 31}, "shares_of_the_highest_filled_state_percent": {"S 3p": 99, "the rest": 1}, "shares_of_the_lowest_empty_state_percent": {"Ga 4s": 30, "S 3p": 26, "B 2p": 6, "Ga 4p": 2, "the rest": 36}}, "ground_state": {"method": "r²SCAN+rVV10", "program": "our DFT code", "energy_above_hull_meV_per_atom": 63, "magnetic_order": "none"}, "notes_on_the_results": {"notes": ["Part of Ga 4p lies far down, among the s bands, which pull its lower mark down to −13.2 eV, and can pull its centre too, which comes out at −5.94 eV, so neither is given as a value.", "Part of B 2p lies far down, among the s bands, which pull its lower mark down to −12.4 eV, and can pull its centre too, which comes out at −6.26 eV, so neither is given as a value.", "The highest energy at which Rb 4p holds most of the states is −10.13 eV, and the next band begins 3.40 eV above that."]}, "run_times": {"this_property": ["Our DFT code, r²SCAN+rVV10 single point with density of states (16 atoms, 5×5×5 k-mesh, 11×11×11 k-mesh for the density of states): 64 s on 16 vCPUs (Intel Xeon)."]}}